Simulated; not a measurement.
{"formula": "CuI", "space_group": "F-43m", "property": "sound speeds, the Debye temperature, and rough estimates of the thermal conductivity", "method": {"name": "Christoffel's equation for sound, starting from the crystal as relaxed in rVV10", "program": "VASP 6.6.1", "run_in": "rVV10", "by_quantity": ["Debye temperature, longitudinal speed of sound, transverse speed of sound: rVV10, from the elastic constants"], "in_general": "The elastic constants, from strained cells in the ground state's own method, give the speeds and the Debye temperature. Cahill's model gives the conductivity of a glass, and Slack's formula a rough one for the crystal, with no scattering calculated and the anharmonicity guessed from Poisson's ratio. In our test on 51 measured crystals, with r²SCAN's elastic constants, Slack's was typically off by a factor of 2.6, either way. The ground state's own program gives the stresses. Our own scripts fit the elastic constants to them, and apply the published formulas."}, "values": {"longitudinal_sound_speed_of_a_polycrystal_in_km/s": 3.28, "shear_sound_speed_of_a_polycrystal_in_km/s": 1.57, "Debye_mean_of_the_sound_speeds_in_km/s": 1.74, "highest_sound_speed_in_any_direction_in_km/s": 3.51, "lowest_sound_speed_in_any_direction_in_km/s": 1.18, "acoustic_impedance_of_a_polycrystal_in_MRayl": 18.3, "Debye_temperature_from_the_elastic_constants_in_K": 170, "least_lattice_thermal_conductivity_at_300_K_by_Cahill's_model_in_W/(m_K)": 0.37, "lattice_thermal_conductivity_at_300_K_by_Slack's_formula_in_W/(m_K)": 1.9}, "structure": {"cell": {"a": 6.1}, "sites": [["Cu", "4a", 0, 0, 0], ["I", "4c", 0.25, 0.25, 0.25]], "relaxed_in": "rVV10", "starting_structure": "a measured one from the Crystallography Open Database"}, "notes_on_the_results": {"notes": ["Sound, from the elastic constants by VASP's rVV10: in a polycrystal 3.28 km/s lengthwise and 1.57 in shear, from a bulk modulus of 41.7 GPa, a shear modulus of 13.7 GPa and a density of 5.57 g/cm³. Its acoustic impedance is 18.3 MRayl.", "The three waves' speeds in km/s are 3.05, 1.90 and 1.90 along a. Over all directions they range from 1.18 to 3.51.", "Debye temperature: 170 K, from a mean speed of 1.74 km/s, which is over the single crystal's directions and weights the slowest waves most.", "Cahill's model gives 0.37 W/(m K) at 300 K for the conductivity that its lattice would have as a glass, which is roughly the least that it could have.", "Slack's formula gives 1.9 W/(m K) at 300 K, for 2 atoms in the primitive cell and a Grüneisen parameter of 2.15, which is only guessed from Poisson's ratio, 0.35. No scattering of phonons was calculated."]}, "run_times": {"this_calculation": ["The learned potential PET-OMat, finite-difference Hessian to precondition DFT's relaxation, 2 runs (2 atoms): 8 s each on 4 vCPUs (AMD EPYC).", "VASP, rVV10 relaxation in a fixed cell for the elastic constants, 2 runs (2 atoms, 1,024 k-points, 3 steps): 55 s to 1.8 min each on 16 vCPUs (AMD EPYC).", "Together these used 44 vCPU-minutes."]}}